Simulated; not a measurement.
{"material": "amorphous SiO₂/largely crystalline HfO₂ with an oxide layer of 75% Be and 25% In", "family": "dipole layers between amorphous silica and largely crystalline hafnia", "design": {"dopant": "In", "codopant": "Be", "share": 75}, "added_cations_1e14_per_cm2": {"Be": 5.44, "In": 1.81}, "method": "Learned potentials made this structure. NEP89 quenched the two films, and PET-MAD relaxed them, and then, with every mass set to 25 u, melted the middle of the stack at 5000 K, held it at 3200 K for 4.5 ps, cooled it to 1400 K in 9 ps and then to 100 K, and relaxed it. r²SCAN at 500 eV (PAW, Γ point, dipole correction) then relaxed it for up to 12 steps, towards 0.12 eV/Å. Atoms tagged 0 stayed where the potentials put them, and those tagged 2 moved as one body. The undoped stacks' and crystalline oxides' values were calculated beforehand in the DFT code, with the same PAW files. A threshold shift is the vacuum step of a blank, which is the same stack with a layer of HfO₂, less this stack's.", "check_against_measurements": "This method missed its check: for six elements, differences between mean shifts were 0.32 V off, where 0.25 was allowed and predicting no change gives 0.44. That supports a large change's direction, and not its size. The other quantities are unchecked. No measured shift was compared for Be. No measured shift was compared for In.", "limits": "There is no silicon channel, gate metal or fixed charge, and the layer was put at the interface by hand. The potentials have no explicit long-range electrostatics. PET-MAD's energies favour large dipoles more than r²SCAN's do, so it probably exaggerates differences between layers. The slab's free faces can set its gap. The melt's height is fixed by an assumed volume for each oxide, which the added thickness mostly repeats.", "note": "This is one small glass. Its step scatters from glass to glass by 0.6 to 1.2 V, depending on the layer, so only the mean of many is a prediction. A state's shares are as the DFT code divides it among the atoms, and another division would give other shares.", "zero_of_the_shifts": "The blank only adds HfO₂ to HfO₂, which should shift nothing, yet its vacuum step lies 0.26 ± 0.05 V from that of the stack with no layer, for an unknown cause. So the zero of these shifts is unsure by about that much, and those from the blank were mostly more negative than the measured ones.", "threshold_shift_of_all_cells_V": {"mean": 0.143, "standard_error": 0.076, "cells": 128, "mean_from_the_stack_with_no_layer": 0.407}, "r2SCAN": {"vacuum_step_hafnia_less_silica_eV": -1.867, "slab_gap_eV": 3.181, "highest_filled_state_shares": {"O": 0.95, "Si": 0.04, "Hf": 0.0, "Be": 0.02, "In": 0.0}, "lowest_empty_state_shares": {"O": 0.5, "Si": 0.04, "Hf": 0.06, "Be": 0.02, "In": 0.39}, "threshold_shift_V": 1.099, "largest_force_left_eV_per_angstrom": 0.284, "dopants": {"Be": {"effective_coordination_number": 3.11, "oxygen_bond_angstrom": 1.582, "share_of_its_oxygens_on_Si": 0.63, "share_of_its_oxygens_on_Hf": 0.47}, "In": {"effective_coordination_number": 4.6, "oxygen_bond_angstrom": 2.137, "share_of_its_oxygens_on_Si": 0.9, "share_of_its_oxygens_on_Hf": 0.4}}, "Si_O_Si_bridges": 37, "oxygens_on_one_Si": 22, "O_O_bonds": 0}, "structure_from_the_learned_potentials": {"cell_angstrom": [10.5, 10.5, 28.0], "elements": "O Si Si O O Si Si O O Si O O O O O O Si Si O O O O O Si O O O O O Si O O Si Si Si O O O O O Si O Si O O Si O Si O O O O O O Si Si Si O Si O Si O O O O O Si Si Si O O O O O Hf O O O O O Hf O Hf O Hf O O O O Hf O O O O O Hf O Hf Hf O Hf O O Hf Hf O O O O Hf O O Hf O O Hf Hf O Hf Hf O Hf Hf O O O Hf O O O O Hf O Hf O O Hf Hf O O O O O O O Be Be Be Be In O O O In O Be O O O O Be", "tags": "10001001011011011111001100001111101001110010110010011001110010110010011122221221212122121122222112222121121211221221121211111121211221122211111111111111111111111", "positions_angstrom": [[3.92, 1.98, 9.245], [0.858, 0.258, 6.59], [0.683, 7.931, 6.243], [0.767, 7.976, 7.873], [3.951, 8.716, 11.736], [5.648, 7.048, 6.497], [1.409, 3.101, 6.656], [4.219, 6.783, 10.183], [6.904, 7.275, 5.445], [4.897, 0.944, 10.022], [8.545, 0.311, 11.42], [8.52, 2.298, 8.118], [6.418, 1.468, 9.746], [6.178, 10.31, 16.477], [2.857, 6.079, 7.962], [4.632, 1.019, 11.631], [0.326, 7.934, 14.292], [3.897, 2.041, 17.437], [8.242, 8.386, 11.678], [2.082, 9.016, 10.02], [10.346, 3.455, 6.397], [1.143, 9.414, 5.709], [9.971, 5.258, 11.076], [8.485, 9.46, 10.478], [4.306, 6.373, 5.841], [8.108, 4.556, 6.896], [7.948, 8.412, 7.53], [8.141, 2.042, 5.645], [7.15, 9.401, 9.55], [7.512, 2.553, 9.358], [6.607, 5.088, 14.401], [3.389, 6.192, 12.594], [4.401, 7.138, 11.802], [8.178, 8.204, 5.909], [5.784, 9.814, 14.982], [1.36, 10.481, 8.113], [1.685, 6.778, 5.715], [3.12, 4.34, 9.914], [4.616, 9.978, 9.448], [10.101, 7.662, 15.741], [8.206, 0.493, 6.198], [6.148, 6.028, 7.645], [7.006, 6.004, 13.133], [6.993, 0.261, 7.293], [3.378, 5.477, 15.191], [8.215, 1.743, 12.068], [1.627, 2.932, 8.243], [8.802, 3.104, 6.722], [9.922, 9.333, 9.717], [5.395, 8.51, 7.226], [6.852, 3.969, 9.148], [8.058, 7.074, 13.828], [1.896, 8.2, 14.714], [9.749, 0.4, 6.713], [2.838, 5.842, 6.368], [2.603, 2.834, 9.528], [8.261, 8.587, 13.306], [7.09, 9.503, 14.02], [6.639, 9.308, 7.962], [1.596, 1.596, 6.022], [0.808, 5.926, 11.737], [2.412, 4.269, 6.083], [4.796, 8.494, 15.211], [8.499, 2.687, 10.686], [9.667, 7.594, 5.719], [8.064, 9.692, 5.204], [2.947, 5.917, 9.579], [0.899, 9.18, 8.964], [7.376, 5.182, 8.214], [8.306, 5.99, 9.223], [7.57, 5.267, 11.853], [1.644, 6.429, 10.435], [4.66, 6.478, 20.985], [4.33, 8.227, 22.796], [3.181, 9.978, 22.37], [7.139, 4.728, 22.75], [4.252, 2.846, 13.493], [9.583, 8.231, 22.793], [7.182, 9.981, 20.79], [1.45, 4.502, 12.253], [0.518, 1.228, 21.263], [0.588, 10.033, 17.24], [5.774, 4.727, 21.271], [9.2, 6.447, 18.405], [3.184, 2.977, 22.367], [1.887, 4.733, 22.746], [6.872, 1.97, 12.824], [7.187, 6.472, 20.788], [2.921, 3.108, 18.25], [6.735, 9.873, 18.324], [4.658, 2.978, 20.977], [4.656, 9.98, 20.985], [9.909, 6.481, 20.98], [1.885, 1.228, 22.736], [9.582, 4.733, 22.796], [2.026, 9.945, 18.582], [3.586, 0.559, 18.013], [8.438, 6.478, 22.373], [5.772, 1.23, 21.275], [9.58, 1.224, 22.791], [8.436, 2.979, 22.378], [3.268, 2.324, 15.96], [1.932, 2.982, 20.784], [10.292, 2.812, 14.736], [1.774, 6.437, 18.642], [7.188, 2.978, 20.792], [0.921, 1.408, 19.093], [9.908, 2.982, 20.988], [3.313, 5.796, 17.64], [9.97, 1.271, 17.54], [9.902, 9.978, 20.975], [7.141, 8.228, 22.742], [9.642, 4.654, 17.409], [1.932, 9.975, 20.783], [1.936, 6.477, 20.783], [6.782, 3.071, 18.605], [7.144, 6.521, 18.6], [4.327, 1.232, 22.796], [3.097, 4.438, 13.458], [3.184, 6.477, 22.371], [0.809, 4.558, 19.144], [2.326, 4.232, 16.539], [3.305, 7.42, 15.886], [9.572, 1.269, 15.629], [8.75, 2.881, 18.175], [7.487, 4.992, 17.132], [0.523, 4.732, 21.269], [0.888, 5.728, 16.908], [1.889, 8.23, 22.74], [9.1, 4.277, 15.405], [0.635, 8.205, 19.095], [8.436, 9.977, 22.372], [7.138, 1.232, 22.751], [9.644, 8.384, 17.494], [5.925, 8.164, 19.149], [4.329, 4.724, 22.79], [0.522, 8.232, 21.265], [5.77, 8.229, 21.271], [2.742, 8.244, 17.682], [6.22, 1.186, 19.175], [1.564, 3.792, 14.656], [8.714, 10.27, 18.17], [0.498, 3.09, 16.849], [2.228, 1.064, 13.873], [5.8, 6.983, 12.546], [8.467, 5.645, 10.693], [3.52, 1.732, 14.508], [1.679, 2.971, 19.217], [5.346, 1.762, 12.925], [0.049, 3.233, 11.18], [1.666, 2.187, 10.671], [0.488, 6.868, 13.021], [9.798, 9.067, 13.687], [3.238, 10.304, 12.765], [5.367, 2.676, 17.309], [3.581, 9.063, 10.122], [4.868, 0.478, 14.212], [7.648, 8.122, 17.387], [6.046, 4.833, 19.208], [9.562, 2.34, 12.869], [7.56, 4.813, 15.522]]}, "structure_after_r2SCAN": {"cell_angstrom": [10.5, 10.5, 28.0], "elements": "O Si Si O O Si Si O O Si O O O O O O Si Si O O O O O Si O O O O O Si O O Si Si Si O O O O O Si O Si O O Si O Si O O O O O O Si Si Si O Si O Si O O O O O Si Si Si O O O O O Hf O O O O O Hf O Hf O Hf O O O O Hf O O O O O Hf O Hf Hf O Hf O O Hf Hf O O O O Hf O O Hf O O Hf Hf O Hf Hf O Hf Hf O O O Hf O O O O Hf O Hf O O Hf Hf O O O O O O O Be Be Be Be In O O O In O Be O O O O Be", "tags": "10001001011011011111001100001111101001110010110010011001110010110010011122221221212122121122222112222121121211221221121211111121211221122211111111111111111111111", "positions_angstrom": [[3.89, 1.856, 9.148], [0.858, 0.258, 6.59], [0.683, 7.931, 6.243], [0.767, 7.976, 7.873], [4.122, 8.547, 11.602], [5.648, 7.048, 6.497], [1.409, 3.101, 6.656], [4.368, 6.482, 10.214], [6.904, 7.275, 5.445], [4.878, 0.84, 9.928], [8.547, 0.121, 11.43], [8.52, 2.298, 8.118], [6.377, 1.451, 9.717], [6.329, 9.757, 16.219], [2.857, 6.079, 7.962], [4.552, 0.807, 11.525], [0.427, 7.9, 13.943], [4.211, 1.412, 17.188], [8.31, 8.158, 11.521], [2.106, 9.036, 10.044], [10.346, 3.455, 6.397], [1.143, 9.414, 5.709], [10.128, 5.132, 10.76], [8.492, 9.343, 10.419], [4.306, 6.373, 5.841], [8.108, 4.556, 6.896], [7.948, 8.412, 7.53], [8.141, 2.042, 5.645], [7.137, 9.369, 9.544], [7.489, 2.53, 9.345], [6.978, 4.705, 14.274], [3.418, 6.238, 12.762], [4.501, 6.956, 11.792], [8.178, 8.204, 5.909], [5.795, 9.527, 14.71], [1.36, 10.481, 8.113], [1.685, 6.778, 5.715], [3.172, 4.208, 9.896], [4.65, 9.882, 9.307], [10.603, 7.31, 15.422], [8.206, 0.493, 6.198], [6.148, 6.028, 7.645], [7.202, 5.746, 13.076], [6.993, 0.261, 7.293], [3.582, 5.206, 15.128], [8.25, 1.572, 12.027], [1.627, 2.932, 8.243], [8.802, 3.104, 6.722], [9.935, 9.308, 9.686], [5.395, 8.51, 7.226], [6.852, 3.969, 9.148], [8.113, 6.932, 13.762], [2.002, 8.396, 14.085], [9.749, 0.4, 6.713], [2.838, 5.842, 6.368], [2.603, 2.721, 9.503], [8.272, 8.403, 13.136], [7.055, 9.334, 13.69], [6.639, 9.308, 7.962], [1.596, 1.596, 6.022], [0.88, 5.812, 11.545], [2.412, 4.269, 6.083], [4.823, 8.19, 14.762], [8.499, 2.538, 10.658], [9.667, 7.594, 5.719], [8.064, 9.692, 5.204], [3.057, 5.78, 9.536], [0.899, 9.18, 8.964], [7.376, 5.182, 8.214], [8.319, 6.022, 9.17], [7.854, 5.135, 11.774], [1.81, 6.397, 10.374], [5.022, 5.835, 20.735], [4.692, 7.585, 22.546], [3.544, 9.335, 22.12], [7.501, 4.085, 22.499], [4.298, 2.634, 13.32], [9.945, 7.588, 22.543], [7.544, 9.339, 20.54], [1.506, 4.439, 12.179], [0.88, 0.586, 21.013], [0.914, 9.452, 16.97], [6.137, 4.085, 21.021], [9.536, 5.876, 18.128], [3.547, 2.335, 22.117], [2.249, 4.091, 22.496], [6.872, 1.775, 12.735], [7.55, 5.829, 20.538], [3.269, 2.403, 18.084], [7.035, 9.244, 18.016], [5.02, 2.335, 20.726], [5.018, 9.338, 20.735], [10.271, 5.839, 20.73], [2.247, 0.586, 22.486], [9.944, 4.091, 22.546], [2.331, 9.329, 18.306], [3.893, -0.113, 17.654], [8.8, 5.836, 22.123], [6.135, 0.588, 21.024], [9.942, 0.581, 22.541], [8.798, 2.336, 22.128], [3.538, 1.862, 15.767], [2.294, 2.339, 20.533], [10.848, 2.085, 14.478], [2.088, 5.817, 18.414], [7.55, 2.336, 20.541], [1.271, 0.736, 18.85], [10.27, 2.34, 20.737], [3.625, 4.943, 17.781], [10.3, 0.684, 17.294], [10.264, 9.336, 20.725], [7.503, 7.585, 22.491], [9.982, 4.015, 17.128], [2.294, 9.333, 20.532], [2.299, 5.835, 20.533], [7.106, 2.436, 18.346], [7.493, 5.898, 18.323], [4.689, 0.59, 22.545], [3.199, 4.271, 13.33], [3.546, 5.834, 22.121], [1.128, 3.889, 18.891], [2.693, 3.707, 16.443], [3.271, 7.193, 15.248], [9.915, 0.67, 15.391], [9.067, 2.24, 17.917], [7.841, 4.367, 16.893], [0.885, 4.09, 21.018], [1.196, 5.164, 16.706], [2.251, 7.588, 22.49], [9.494, 3.667, 15.184], [0.983, 7.653, 18.848], [8.798, 9.335, 22.122], [7.5, 0.59, 22.5], [9.975, 7.816, 17.243], [6.28, 7.542, 18.886], [4.691, 4.081, 22.54], [0.884, 7.589, 21.015], [6.132, 7.587, 21.021], [2.95, 7.595, 17.177], [6.557, 0.537, 18.919], [1.852, 3.507, 14.525], [9.027, 9.656, 17.876], [0.872, 2.453, 16.606], [2.123, 0.961, 13.728], [5.879, 6.586, 12.506], [8.617, 5.601, 10.576], [3.612, 1.486, 14.282], [2.018, 2.345, 18.989], [5.349, 1.569, 12.714], [0.043, 3.128, 11.13], [1.684, 2.082, 10.66], [0.462, 6.825, 12.718], [9.762, 8.963, 13.566], [3.091, 9.975, 12.686], [5.692, 2.026, 17.052], [3.636, 9.011, 10.065], [4.778, 0.178, 14.052], [7.984, 7.526, 17.085], [6.419, 4.2, 18.963], [9.651, 2.088, 12.778], [7.979, 4.215, 15.282]]}, "run_times": ["melt and quench of 2 cells with the learned potential PET-MAD, 64 runs (161 atoms): 4,097 to 6,039 s each on 4 vCPUs (AMD EPYC).", "r²SCAN relaxation, 128 runs (161 atoms): 120 to 942 s each on 16 vCPUs (AMD EPYC, Intel Xeon).", "HSE06 single point, 4 runs (161 atoms): 430 to 622 s each on 16 vCPUs (AMD EPYC)."]}